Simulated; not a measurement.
{"formula": "Y2SnSe4", "space_group": "C2/m", "property": "orbital make-up of the electronic states", "method": {"name": "r²SCAN+rVV10, with Löwdin's projections of the states", "program": "our DFT code", "known_error": "In our tests on 61 crystals, our DFT code and VASP agreed within 0.05 eV on a centre and 1 point on a share nine times in ten, but another choice of orbitals often changes a share by 10 to 60% of itself, and typically moves a centre by 0.1 eV, or by 0.3 for an early metal's d and 0.7 for a metal's p."}, "notes": ["Our DFT code projects the states on free atoms' orbitals, made orthogonal by Löwdin's method, and our own script averages over energy, so counts and shares are approximate.", "A shell's centre is the mean energy of the middle 80% of its filled states, over all its element's atoms, and its marks are the means around their 10% and 90% points. Its count includes its share of the bonds, so a formally empty shell has one too.", "Energies are from the valence-band top, and states are counted down to −17 eV. A shell may have gaps between its marks, so its centre is a mean and needn't be a level. Weight in a distant band can pull a mark far out, and the centre too.", "The shares of the highest filled and the lowest empty state are means over any states that are degenerate with them. Those within 0.3 eV can differ, since a flatter band nearby can outweigh that state.", "The rest of the states lies in shells that aren't named, such as most elements' outer s, or in no orbital, as between the atoms. Most metals' empty p shells aren't projected on, so their neighbours' counts and shares take in part of that weight.", "The d shell of Y is wide enough to take in part of the neighbours' states, so its weight in the filled states can be too high.", "These states are calculated without spin–orbit coupling, which would split Se 4p and Sn 5p."], "caution": "The crystal's structure or ground state is in some doubt; see the notes after the results.", "values": {"filled_shells": {"Y 4d": {"electrons_per_atom": 1.8, "centre_eV": null, "lower_mark_eV": null, "upper_mark_eV": -1.6}, "Sn 5s": {"electrons_per_atom": 1.9, "centre_eV": -5.72, "lower_mark_eV": -8.5, "upper_mark_eV": -0.8}, "Sn 5p": {"electrons_per_atom": 1.6, "centre_eV": null, "lower_mark_eV": null, "upper_mark_eV": -2.5}, "Se 4p": {"electrons_per_atom": 4.7, "centre_eV": -2.66, "lower_mark_eV": -4.3, "upper_mark_eV": -1.4}}, "shares_within_0.3_eV_of_the_valence_band_top_percent": {"Se 4p": 66, "Sn 5s": 20, "Y 4d": 9, "Sn 5p": 1, "the rest": 3}, "shares_within_0.3_eV_of_the_conduction_band_bottom_percent": {"Y 4d": 62, "Sn 5p": 25, "Se 4p": 7, "the rest": 6}, "shares_of_the_highest_filled_state_percent": {"Se 4p": 66, "Sn 5s": 19, "Y 4d": 12, "the rest": 3}, "shares_of_the_lowest_empty_state_percent": {"Y 4d": 66, "Sn 5p": 22, "Se 4p": 8, "the rest": 5}}, "structure": {"cell": {"a": 15.382, "b": 4.127, "c": 7.139, "beta": 115.51}, "sites": [["Y", "4i", 0.2691, 0, 0.2793], ["Sn", "2a", 0, 0, 0], ["Se", "4i", 0.1291, 0, 0.4522], ["Se", "4i", 0.3577, 0, 0.0036]], "relaxed_in": "r²SCAN+rVV10", "starting_structure": "a calculated one from the Alexandria database"}, "ground_state": {"method": "r²SCAN+rVV10", "program": "our DFT code", "energy_above_hull_meV_per_atom": 70, "magnetic_order": "none"}, "notes_on_the_results": {"notes": ["Part of Y 4d lies far down, among the s bands, which pull its lower mark down to −11.7 eV, and can pull its centre too, which comes out at −3.63 eV, so neither is given as a value.", "Part of Sn 5p lies far down, among the s bands, which pull its lower mark down to −12.6 eV, and can pull its centre too, which comes out at −4.56 eV, so neither is given as a value.", "The remaining notes are on the crystal's structure and ground state.", "At its size, the gap in r²SCAN+rVV10 is typically 20 to 40% too narrow, by our tests, and can be under half the real one."]}, "run_times": {"this_property": ["Our DFT code, r²SCAN+rVV10 single point with density of states (7 atoms, 320 k-points, 1,764-point k-mesh for the density of states): 41 s on 16 vCPUs (AMD EPYC)."]}}